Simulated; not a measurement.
{"formula": "SrYAuTe2Se", "space_group": "Cmcm", "property": "lattice thermal conductivity", "of": {"temperature_K": 300}, "method": {"name": "harmonic phonons by finite displacements in r²SCAN+rVV10", "program": "Our DFT code for the forces and phonopy 4.13 for the interpolation, with our own scripts for the force constants and sums", "known_error": "In our tests of r²SCAN, 11 of 136 crystals with a measured structure had an imaginary mode, and in 7 crystals whose lowest mode was at 20i to 73i cm⁻¹, VASP's lay within 9 cm⁻¹ of it."}, "notes": ["Wavevectors q are in the reciprocal axes of the conventional cell. After ≡ comes the shortest equivalent one.", "The values leave out spin–orbit coupling.", "The remaining notes are on the crystal's structure and ground state.", "Without spin–orbit coupling, a narrow gap in r²SCAN+rVV10 of a compound of Sb, Te, Hg or Tl can be too wide as well as too narrow.", "With spin–orbit coupling a gap in r²SCAN+rVV10 is usually too narrow, so it needn't be nearer the real one than the gap without."], "values": {"conductivity_W_per_m_K": null}, "structure": {"cell": {"a": 4.325, "b": 14.495, "c": 10.779}, "sites": [["Sr", "4c", 0, 0.2606, 0.25], ["Y", "4a", 0, 0, 0], ["Au", "4c", 0, 0.5267, 0.25], ["Te", "8f", 0, 0.3523, 0.5553], ["Se", "4c", 0, 0.9185, 0.25]], "relaxed_in": "r²SCAN+rVV10", "starting_structure": "a calculated one from the Open Quantum Materials Database"}, "ground_state": {"method": "r²SCAN+rVV10", "program": "our DFT code", "energy_above_hull_meV_per_atom": 63, "magnetic_order": "none"}, "notes_on_the_results": {"notes": ["No conductivity was calculated, since the Boltzmann equation needs every phonon to be real.", "There are imaginary modes at 3 of the 6 wavevectors that were calculated. The lowest calculated mode is 23i cm⁻¹ at the zone-boundary point q = (1, 0, 0) ≡ (0, 1, 0). It has 75% of its kinetic energy on Au and 14% on Te, and moves the atoms mostly along a. Au moves furthest. So the crystal would probably distort at 0 K, unless zero-point motion prevents it. Heat can make such a structure stable, which harmonic phonons can't show."]}, "run_times": {"this_property": ["Our DFT code, r²SCAN+rVV10 single point (12 atoms, 96 k-points): 18 s on 4 vCPUs (AMD EPYC).", "Our DFT code, r²SCAN+rVV10 single point, 54 runs: from 12 s (12 atoms, 96 k-points) to 50 s (24 atoms, 48 k-points) on 16 vCPUs, summing to 29 min.", "Our DFT code, r²SCAN DFPT permittivity and Born charges with their ground state (12 atoms, 80 k-points, 240-point k-mesh for the density and further k-points of its own for the field's response): 2.0 min on 16 vCPUs (AMD EPYC).", "phonopy, phonon spectrum and thermal properties from given force constants (12 atoms): 2 s on 4 vCPUs (AMD EPYC).", "phonopy, phonon density of states from given force constants (12 atoms): 2 s on 4 vCPUs (AMD EPYC).", "Together these used 8.3 vCPU-hours."]}}